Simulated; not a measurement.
{"material": "amorphous In₄₉Ga₁₉Sn₁₈Zn₁₄ oxide", "nominal_atomic_percent": {"Ga": 7.54, "In": 19.44, "O": 60.32, "Sn": 7.14, "Zn": 5.56}, "how_its_cells_were_made": "The learned potential PET-MAD-S 1.6 cooled 6 melts of about 99 atoms (starting temperature 2900 to 3500 K) at 65 to 77 K/ps, with its pressure corrected to DFT's, to 45% of their starting temperature, and then to 300 K in a few ps. VASP, in r²SCAN+rVV10 without spin, then relaxed each glass's atoms and volume at 0 K. Springs kept the hot anions from pairing. So fast a quench leaves more disorder than a real glass has, and the composition may really crystallise or unmix.", "cell": "Number 1 of 6. One cell's values scatter about the glass's.", "atoms_in_the_cell": {"Ga": 8, "In": 20, "O": 62, "Sn": 7, "Zn": 6}, "structure": {"method": "A learned potential's quench, last relaxed in r²SCAN+rVV10 by our DFT code.", "cubic_cell_side_angstrom": 10.881, "positions_angstrom": {"Ga": [[1.91, 8.5, 9.82], [5.28, 0.54, 7.95], [7.21, 6.47, 7.21], [8.07, 6.02, 1.63], [1.8, 3.61, 7.25], [3.79, 2.62, 9.24], [10.68, 6.38, 8.41], [2.42, 6.93, 1.39]], "In": [[4.63, 4.9, 2.05], [3.81, 7.71, 4.45], [4.25, 5.92, 9.53], [7.33, 2.78, 7.32], [9.26, 9.68, 3.08], [1.58, 9.86, 2.59], [3.45, 1.9, 1.7], [9.21, 4.38, 5.06], [1.34, 0.56, 8.2], [1.88, 3.23, 4.19], [9.21, 2.75, 2.41], [10.32, 1.31, 5.26], [9.65, 8.49, 0.06], [4.63, 8.39, 7.45], [6.56, 9.79, 4.93], [8.87, 9.11, 7.09], [6.6, 3.17, 10.88], [10.22, 3.0, 9.54], [8.25, 0.53, 9.48], [1.33, 4.26, 0.58]], "O": [[6.41, 4.74, 7.45], [2.68, 5.79, 10.88], [3.63, 4.22, 8.17], [5.2, 4.61, 4.33], [2.72, 4.46, 5.72], [10.49, 10.67, 6.86], [0.06, 5.64, 4.88], [2.22, 8.64, 0.88], [9.18, 5.09, 2.88], [7.15, 0.63, 7.62], [5.93, 7.04, 8.78], [2.18, 7.77, 5.62], [8.18, 2.72, 9.28], [0.86, 5.2, 7.52], [10.33, 0.8, 9.65], [10.59, 7.88, 6.95], [3.14, 7.62, 8.77], [2.29, 10.09, 6.84], [7.95, 7.23, 10.87], [5.38, 2.88, 2.1], [5.56, 2.08, 9.39], [5.78, 8.03, 4.12], [6.4, 6.16, 2.34], [9.26, 2.83, 6.5], [10.71, 3.05, 4.01], [0.21, 8.51, 3.8], [8.8, 6.25, 8.21], [0.25, 7.74, 9.68], [5.1, 8.31, 0.39], [9.41, 0.83, 3.39], [2.85, 2.79, 10.77], [5.19, 9.81, 8.97], [8.1, 4.52, 0.54], [7.22, 9.49, 2.54], [0.85, 6.07, 1.81], [5.22, 4.73, 0.02], [3.35, 9.7, 3.82], [2.65, 3.86, 2.35], [9.18, 7.59, 2.14], [10.58, 5.04, 9.92], [6.17, 0.68, 3.75], [7.76, 1.76, 1.11], [4.88, 10.35, 6.2], [8.61, 9.65, 5.09], [5.52, 2.62, 6.14], [4.66, 0.3, 1.13], [1.1, 10.81, 4.55], [6.88, 8.34, 6.82], [7.74, 3.17, 3.99], [3.66, 6.68, 2.68], [10.67, 2.8, 0.8], [1.7, 0.85, 1.83], [7.16, 10.33, 10.88], [3.63, 1.85, 4.12], [7.95, 6.01, 5.52], [2.18, 10.31, 9.79], [1.54, 2.08, 6.05], [10.46, 9.93, 1.28], [8.51, 9.22, 9.14], [3.56, 1.3, 7.94], [1.19, 2.6, 8.66], [4.61, 6.62, 6.23]], "Sn": [[4.69, 4.57, 6.36], [3.1, 0.29, 5.3], [0.76, 9.17, 5.81], [6.62, 8.56, 9.96], [6.55, 0.31, 1.76], [5.83, 2.62, 4.1], [10.52, 6.59, 3.24]], "Zn": [[8.53, 5.47, 9.88], [3.99, 9.96, 10.69], [6.57, 6.18, 4.29], [5.84, 8.07, 2.13], [1.53, 6.1, 6.01], [0.3, 0.8, 0.54]]}}, "density": {"method": "The volume that VASP's r²SCAN+rVV10 gave after the learned potential's quench.", "known_error": "It was 4% from the measured density (root mean square) in 45 oxide glasses and dense films.", "g_per_cm3": 6.53}, "thermal_conductivity": {"method": "Calculated by the harmonic theory of Allen and Feldman, in r²SCAN+rVV10 without spin, by our plane-wave PAW DFT code. That relaxed the cell's atoms again at its volume, to 0.003 eV/Å, and found its force constants by perturbation theory, at 500 eV and Γ. They were interpolated to 4×4×4 wavevectors, with the long-ranged forces of the Born charges. A mode's diffusivity sums its couplings to the others by the heat flux, and we gave that sum's delta function a Gaussian's standard deviation of 0.98 meV, which is four spacings of the lower half of the modes. The modes have Bose–Einstein statistics, and the structure is frozen at every temperature. Anharmonicity, the long free paths of sound waves, any electrons' heat and a film's interfaces are left out.", "known_error": "It usually reads low, and it failed its check on films. For about 55 bulk oxide glasses at room temperature, it gave a median 0.8 of the measured value, and 0.65 to 1.1 for eight in ten. About a quarter of those were measured as diffusivities, which we multiplied by our own heat capacities. For 19 oxide and nitride films the median was 0.8 too, but that range was 0.5 to 1.6, and it predicted the changes between one laboratory's films no better than assuming none. In–Zn and In–Ga–Zn oxides read 0.45 to 0.75, and no oxide of Hf or Zr could be checked. Other temperatures are nearly unchecked, and the cold values can be much lower still, as Si₃N₄'s was at 100 K.", "cautions": ["Some of these results are doubtful; see the notes after them."], "at_300_k_w_per_m_k": 0.849, "along_x_y_and_z_at_300_k_w_per_m_k": [0.808, 0.866, 0.873], "by_temperature_w_per_m_k": {"100 K": 0.484, "150 K": 0.631, "200 K": 0.732, "250 K": 0.801, "300 K": 0.849, "400 K": 0.907, "500 K": 0.938, "600 K": 0.956}, "notes_on_the_results": {"cautions": ["In this cell, some interpolated modes away from Γ are imaginary, and are left out.", "In this cell, halving or doubling the Gaussian changes the value at 100 K by 10%."]}}, "dielectric_response": {"method": "Perturbation theory in r²SCAN+rVV10 by our DFT code, on a shifted 2×2×2 mesh, with the ions' part from the harmonic modes at Γ. One soft mode can dominate that part in a cell.", "known_error": "These weren't themselves checked against measurements. In 356 oxide cells both constants were a median 2% above those of a method in VASP, whose static constant erred by about 25% against measured oxides. That one was 1.6 to 1.8 times too high for five of nine films with much La or Zr, and only 0.4 to 0.6 of the four highest measured constants, those of Nb₂O₅, SrTa₂O₆, LaLuO₃ and a bismuth borate.", "electronic_dielectric_constant": 4.38, "static_dielectric_constant": 19.7, "mean_born_charges_e": {"Ga": 3.06, "In": 3.32, "O": -2.12, "Sn": 3.98, "Zn": 2.12}}, "run_times": ["r²SCAN+rVV10 relaxation, perturbation theory with a field and Allen–Feldman sums in our DFT code (103 atoms): 618 s on 16 vCPUs (AMD EPYC)."]}